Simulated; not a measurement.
{"formula": "K2PdF6", "space_group": "P-3m1", "property": "lattice thermal conductivity", "of": {"temperature_K": 600}, "method": {"name": "the phonons' Boltzmann equation with three-phonon, four-phonon and isotope scattering, and wave-like tunnelling between branches, on forces from r²SCAN", "program": "The DFT code, phono3py 4.13 and FourPhonon 1.3, with our own scripts for the force constants", "known_error": "In our tests near 300 K, some in PBEsol, crystals that were too anharmonic for this method or had imaginary modes came out at 0.3 to 4 times the measured value."}, "notes": ["The crystal is taken as perfectly ordered, and any mixing of its elements on one kind of site, as in a solid solution, would usually lower the conductivity, and greatly if their masses differ widely.", "Wavevectors q are in the reciprocal axes of the conventional cell.", "The remaining notes are on the crystal's structure and ground state.", "In our tests on compounds of Rh, Ir, Pd, Pt or Au with oxygen or a halogen, the gap in r²SCAN was typically 30 to 50% narrower than HSE06's, which may itself be too wide."], "caution": "Some of these results are doubtful; see the notes after them.", "values": {"conductivity_W_per_m_K": null}, "structure": {"cell": {"a": 5.709, "c": 4.616}, "sites": [["K", "2d", "1/3", "2/3", 0.2835], ["Pd", "1a", 0, 0, 0], ["F", "6i", 0.1627, 0.8373, 0.7736]], "relaxed_in": "r²SCAN", "starting_structure": "a calculated one from the Materials Project"}, "ground_state": {"method": "r²SCAN", "program": "dft", "energy_above_hull_meV_per_atom": 0, "magnetic_order": "none"}, "notes_on_the_results": {"notes": ["The conductivity isn't settled, since at 600 K the calculated widths of its phonons are on average 18.4% of their frequencies, counting none as over 100%, and we trust this perturbation theory only up to 8%. Without four-phonon scattering, whose calculated rates are unsure once they are so high, the mean width would be 6.9%. The fitted force constants give no imaginary phonon.", "The solution itself came to 0.67 W/(m K), as a mean over directions. That and the figures below may be far off, and count as no values. In our tests, crystals that were too anharmonic mostly came out at 0.4 to 0.9 times their measured conductivities, but CuI at 4 times. The force constants were fitted to the forces in 100 randomly displaced supercells, with Born charges found by perturbation theory with r²SCAN.", "By direction, the solution came to 0.70 W/(m K) in the plane of a and b, and 0.60 along c.", "The heat capacity is 2.73 MJ/(m³ K). In displacements as large as classical thermal motion's, the cubic forces are 26% of the harmonic ones. The strongest bonds set that figure, which says little of a loosely held atom. Over all the modes, most of which carry little heat, the phonons' widths are on average 18.4% of their frequencies, and would be 6.9% without four-phonon scattering. Four-phonon collisions make 36% of the scattering of those that carry the heat.", "Half of the heat is carried by phonons below 52 cm⁻¹, and nine tenths below 234, in a spectrum that reaches 632 and whose widest gap runs from 306 to 538. Half is carried by free paths of over 2.3 nm, in modes that hold 1.3% of the heat capacity. Half is carried by phonons that are faster than 2.0 km/s, and half by those that live longer than 1.1 ps. These medians follow whichever modes still carry the heat, so more scattering can raise them.", "By frequency, in steps of 100 cm⁻¹ from zero, the shares of the heat are 84, 4, 6, 0, 0 and 3%, with 3% above 600. By branch, counted from the lowest at each wavevector, the first 6 carry 20, 33, 30, 1, 0 and 1%, and the other 21 together 16%.", "These are the 8 modes with the largest shares of the heat on this mesh of 1,053 wavevectors, each with its number of equivalent wavevectors, its frequency, speed and lifetime, and their joint share: branch 3 at q = (1/9, 0, 0), ×6, 31 cm⁻¹, 4.1 km/s, 4.3 ps, 7.0%; branch 2 at q = (1/9, 0, 0), ×6, 18 cm⁻¹, 2.4 km/s, 5.7 ps, 3.1%; branch 3 at q = (0, 1/9, 1/13), ×6, 36 cm⁻¹, 3.8 km/s, 2.2 ps, 2.6%; branch 3 at q = (1/9, 1/9, 1/13), ×12, 54 cm⁻¹, 3.5 km/s, 1.5 ps, 2.3%; branch 3 at q = (0, 0, 1/13), ×2, 20 cm⁻¹, 3.5 km/s, 7.2 ps, 2.1%; branch 3 at q = (1/9, 0, 1/13), ×6, 33 cm⁻¹, 3.5 km/s, 2.0 ps, 2.0%; branch 3 at q = (1/9, 1/9, 0), ×6, 52 cm⁻¹, 3.7 km/s, 2.0 ps, 1.8%; branch 2 at q = (0, 1/9, 1/13), ×6, 19 cm⁻¹, 2.2 km/s, 4.3 ps, 1.6%. The modes nearest Γ also stand for the longer waves that the mesh misses, so their shares, and those of the lowest frequencies, depend on the mesh. The four-phonon rates are sampled at random, so the lifetime and share of a mode that is scattered mostly that way can be far off.", "It would be 64% higher without four-phonon scattering, the same with one isotope of each element, and the same by relaxation times. Tunnelling between modes gives 46% of it, or 0.30 W/(m K), which is left out of the shares of the heat above. Our own correction for the longest sound waves, which phono3py's mesh samples poorly, gives 6% of the conductivity. In grains of 100 nm, whose walls scatter every phonon, it is 0.65 W/(m K), or 97% as much. Of the heat in those grains, tunnelling aside, half is carried below 53 cm⁻¹ and nine tenths below 240, and the lowest three branches carry 82%. With the bulk crystal's tunnelling, the conductivity within such a grain is 0.68 W/(m K) along a, 0.68 along b and 0.59 along c. Tunnelling isn't calculated again for the mean values without four-phonon scattering, with one isotope of each element and in grains, but is held at 0.30 W/(m K).", "By the fitted force constants, the lowest optical mode at Γ is 72 cm⁻¹, moving the atoms mostly perpendicular to c, with 100% of its kinetic energy on F; and the lowest mode of the waves that double the cell, at M, is 42 cm⁻¹, moving the atoms mostly along c, with 49% of its kinetic energy on F and 47% on Pd.", "At 600 K its phonons are strongly damped. Heat then also shifts their frequencies, which is left out, and can change the value by a third or more.", "A separate calculation of its harmonic spectrum, by frozen waves, found no imaginary mode at its own wavevectors.", "The remaining notes are on the crystal's structure and ground state.", "Learned potentials relaxed some other structures of this formula and put them higher, and DFT didn't calculate them, so one may still be lower."]}, "run_times": {"this_property": ["Drawing of randomly displaced supercells: 2 s on 4 vCPUs (Intel Xeon).", "r²SCAN single point, 86 runs: from 11 s (27 atoms, 12 k-points) to 30 s (45 atoms, 9 k-points) on 4 vCPUs (AMD EPYC), summing to 28 min.", "r²SCAN single point, 18 runs (45 atoms, 12 k-points): 11 to 16 s each on 16 vCPUs, summing to 3.9 min.", "r²SCAN DFPT permittivity and Born charges with their ground state (9 atoms, 150 k-points, further k-points of its own for the field's response): 10 s on 16 vCPUs (AMD EPYC).", "phono3py and FourPhonon, phonon Boltzmann transport with three-phonon scattering and randomly sampled four-phonon processes, after a fit of force constants to given forces (9 atoms, 1,053 three-phonon q-points): 4.5 min on 16 vCPUs (AMD EPYC).", "Together these used 4.1 vCPU-hours."]}}